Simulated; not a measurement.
{"property": "how strain changes a hop's barrier", "host": "bcc Nb", "formula": "Nb", "defect": "an interstitial B", "symbol": "B_i", "method": "Plane-wave PAW DFT, in a supercell of 128 sites with 4×4×4 k-points, Methfessel–Paxton smearing of 0.2 eV and the defect's own symmetry, at 0 K and without vibrations, dispersion or spin–orbit coupling. The starts are the lowest form and the highest saddle of the lowest path for long-range travel that a search with elastic bands had found in r²SCAN, without strain and with an older build. PBEsol relaxed the atoms to 0.005 eV/Å without strain, and to 0.01 at each strain of the series. The saddle, to twice those forces, came from a minimum-mode search on 2×2×2 k-points that tested its curvature and order once but not its ends, and was mostly followed by relaxations across that mode and our own Newton steps along it. r²SCAN and RPBE each moved the atoms again, without strain. Each method has its own lattice and elastic constants, and its cutoff's middle is 390 eV in PBEsol, 450 eV in r²SCAN and 390 eV in RPBE. Each relaxed cell was searched for lower electronic states of that symmetry. A strained one starts from the unstrained structure and magnetic order, so another form may come lower under strain. Dipoles come from the stress less the perfect supercell's, averaged over the defect's own symmetry.", "known_error": "This kind missed its check against measurements. The main methods missed five measured migration volumes, all small and four of them in metals, by 93% of their mean size on average, and one in its sign. PBEsol came within 15% on average of ten activation volumes of diffusion in Cu, Ag, Au and Al, but those are mostly the vacancy's formation. Five interstitials' anisotropies at rest in bcc metals came within 4% on average, though four were measured only as one range. No compound or saddle's anisotropy was checked. The k-mesh suits the barrier and the migration volume, in which its error mostly cancels, but is coarse for each state's own relaxation volume and dipole. ", "definitions": "Strain and stress are positive in tension. The conventional cell's a lies along x and its b in the plane of x and y, and tensors are listed as xx, yy, zz, yz, xz and xy. The elastic dipole is minus the formation energy's slope in the strain, with the atoms' chemical potentials fixed. The relaxation volume is that energy's slope in the pressure, where 1 Å³ is 6.24 meV/GPa. It's the crystal's change of volume at a fixed number of sites. An atom's listed neighbours are only its nearest, and may leave out bonds that are over about a tenth longer. The barrier is the saddle's energy over the lowest form's, which needn't lie beside it, and leaves out the defect's formation. The migration dipole is the saddle's less the mean over the lowest form's orientations, and a positive migration volume means that pressure raises the barrier. Under biaxial strain the crystal is a film on the named plane with a free face, and under uniaxial stress a bar along the named direction with free sides, both by linear elasticity. Slopes are for the printed orientation under each equivalent plane or direction. The series takes at each sign the one that lowers the energy most, as if the defect could turn, and does so for the form and the saddle separately, so it gives the easiest copy of this hop, which needn't be enough for long-range travel. The barrier's slopes hold only while a strain splits the lowest form's orientations by less than kT.", "notes": ["PBEsol's C44 for niobium is about half the measured one.", "The test that the saddle is of first order didn't settle."], "host_crystal": {"space_group": "Im-3m", "a_b_c_Å": {"PBEsol": [3.271, 3.271, 3.271], "r²SCAN": [3.303, 3.303, 3.303], "RPBE": [3.329, 3.329, 3.329]}, "volume_per_atom_Å3": {"PBEsol": 17.51, "r²SCAN": 18.02, "RPBE": 18.45}, "bulk_modulus_GPa": {"PBEsol": 182, "r²SCAN": 175, "RPBE": 163}, "elastic_constants_in_PBEsol_GPa": {"C11": 265, "C12": 141, "C44": 15}}, "lowest_form": {"structure_in_PBEsol": {"point_group_within_0.04_Å": "4/mmm", "in_words": "One B lies between the sites, with 2 Nb at 2.11 Å and 4 Nb at 2.27 Å. The host's other largest moves are Nb by 0.47 Å and Nb by 0.47 Å.", "nearest_atoms_Å": ["B 0.00 0.00 0.00", "Nb 0.00 2.11 0.00", "Nb 0.00 -2.11 0.00", "Nb 1.60 0.00 1.60", "Nb -1.60 0.00 1.60", "Nb -1.60 0.00 -1.60", "Nb 1.60 0.00 -1.60"]}, "Bader_charges_and_volumes_in_PBEsol": "B -1.38 e and 10.6 Å³", "elastic_dipole_eV": {"PBEsol": [9.6, 17.6, 9.6, 0.0, 0.0, 0.0], "r²SCAN": [9.9, 16.9, 9.9, 0.0, 0.0, 0.0], "RPBE": [8.9, 16.2, 8.9, 0.0, 0.0, 0.0]}, "relaxation_volume_Å3": {"PBEsol": 10.8, "r²SCAN": 11.2, "RPBE": 11.2}}, "saddle": {"structure_in_PBEsol": {"point_group_within_0.04_Å": "-42m", "in_words": "One B lies between the sites, with 4 Nb at 2.13 Å and 4 Nb at 2.84 Å. The host's other largest moves are Nb by 0.32 Å, Nb by 0.32 Å, Nb by 0.32 Å and Nb by 0.32 Å.", "nearest_atoms_Å": ["B 0.00 0.00 0.00", "Nb -1.94 0.00 -0.87", "Nb 0.00 1.94 0.87", "Nb 0.00 -1.94 0.87", "Nb 1.94 0.00 -0.87", "Nb 1.60 0.00 2.34", "Nb -1.60 0.00 2.34", "Nb 0.00 -1.60 -2.34", "Nb 0.00 1.60 -2.34"]}, "Bader_charges_and_volumes_in_PBEsol": "B -1.23 e and 11.1 Å³", "elastic_dipole_eV": {"PBEsol": [16.5, 16.5, 4.8, 0.0, 0.0, 0.0], "r²SCAN": [16.2, 16.2, 5.3, 0.0, 0.0, 0.0], "RPBE": [15.1, 15.1, 4.7, 0.0, 0.0, 0.0]}, "relaxation_volume_Å3": {"PBEsol": 11.1, "r²SCAN": 11.5, "RPBE": 11.5}}, "hop": {"largest_moves_between_its_ends": "B by (0.0, 0.0, -1.6) Å", "barrier_eV": {"PBEsol": 0.91, "r²SCAN": 0.88, "RPBE": 0.88}, "migration_dipole_eV": {"PBEsol": [4.3, 4.3, -7.4, 0.0, 0.0, 0.0], "r²SCAN": [4.0, 4.0, -6.9, 0.0, 0.0, 0.0], "RPBE": [3.8, 3.8, -6.6, 0.0, 0.0, 0.0]}, "migration_volume_Å3": {"PBEsol": 0.3, "r²SCAN": 0.3, "RPBE": 0.3}, "slopes_of_the_barrier": {"meV_per_%_of_biaxial_strain": {"(1 1 0), (1 -1 0)": {"PBEsol": 96, "r²SCAN": 91, "RPBE": 84}, "(1 0 -1), (1 0 1), (0 1 -1), (0 1 1)": {"PBEsol": -51, "r²SCAN": -48, "RPBE": -45}}, "meV_per_%_of_strain_under_uniaxial_stress": {"[1 0 0], [0 1 0]": {"PBEsol": -54, "r²SCAN": -50, "RPBE": -48}, "[0 0 1]": {"PBEsol": 104, "r²SCAN": 97, "RPBE": 93}}}, "classical_rates_with_an_assumed_prefactor_of_1e13_per_s": {"at_400_°C": {"log10_of_hops_per_s": {"PBEsol": 6.2, "r²SCAN": 6.4, "RPBE": 6.4}, "factor_at_1_GPa_of_pressure": {"PBEsol": 0.97, "r²SCAN": 0.97, "RPBE": 0.97}, "range_of_the_methods_in_decades": 0.2}}}, "agreement_of_the_methods": "Each of the defect's volumes and slopes has 3 methods. Of the 6 that aren't close to zero, they agree on every sign, and their range is a median 11% of the largest size.", "series_in_PBEsol": {"hydrostatic_pressure": {"volume_change_%": [-1.5, 0.0, 1.5], "pressure_GPa": [2.82, 0.0, -2.65], "lowest_form": {"mean_distance_from_B_to_its_6_nearest_Nb_Å": [2.204, 2.212, 2.221]}, "saddle": {"mean_distance_from_B_to_its_4_nearest_Nb_Å": [2.122, 2.131, 2.141]}, "barrier_eV": [0.913, 0.908, 0.902]}, "biaxial_strain_on_(1 1 0)_unless_another_is_named": {"strain_%": [-2.0, -1.0, 0.0, 1.0, 2.0], "stress_GPa": [-2.98, -1.47, 0.0, 1.09, 1.8], "volume_change_per_unit_strain": 0.49, "lowest_form": {"plane": ["(1 1 0)", "(1 1 0)", null, "(1 0 -1)", "(1 0 -1)"], "mean_distance_from_B_to_its_6_nearest_Nb_Å": [2.205, 2.209, 2.212, 2.214, 2.214]}, "saddle": {"plane": ["(1 1 0)", "(1 1 0)", null, "(1 0 -1)", "(1 0 -1)"], "mean_distance_from_B_to_its_4_nearest_Nb_Å": [2.138, 2.135, 2.131, 2.138, 2.143]}, "barrier_eV": [0.786, 0.845, 0.908, 0.923, 0.937]}, "uniaxial_stress_along_[1 0 0]_unless_another_is_named": {"strain_%": [-1.0, 0.0, 1.0], "stress_GPa": [-1.64, 0.0, 1.69], "volume_change_per_unit_strain": 0.3, "lowest_form": {"direction": ["[1 0 0]", null, "[0 1 0]"], "mean_distance_from_B_to_its_6_nearest_Nb_Å": [2.21, 2.212, 2.213]}, "saddle": {"direction": ["[0 0 1]", null, "[1 0 0]"], "mean_distance_from_B_to_its_4_nearest_Nb_Å": [2.136, 2.131, 2.138]}, "barrier_eV": [0.839, 0.908, 0.925]}}, "run_times": ["PBEsol relaxation and search for lower states of the perfect supercell, in the DFT code (128 atoms): 72 s on 32 vCPUs (AMD EPYC).", "PBEsol relaxation and search for lower states, in the DFT code (129 atoms): 473 s on 32 vCPUs (AMD EPYC 9755).", "PBEsol relaxations and searches for lower states under strain of the perfect supercell, in the DFT code, 6 runs (128 atoms): 153 to 947 s each on 32 vCPUs (AMD EPYC, Intel Xeon).", "PBEsol relaxations and searches for lower states under strain, in the DFT code, 3 runs (129 atoms): 455 to 942 s each on 32 vCPUs (AMD EPYC, Intel Xeon).", "PBEsol saddle search, in the DFT code (129 atoms): 2,165 s on 32 vCPUs (AMD EPYC 9755).", "PBEsol saddle search and search for lower states, in the DFT code (129 atoms): 384 s on 32 vCPUs (Intel Xeon).", "PBEsol saddle searches and searches for lower states under strain, in the DFT code, 3 runs (129 atoms): 431 to 4,759 s each on 32 vCPUs (AMD EPYC, Intel Xeon).", "r²SCAN relaxation and search for lower states of the perfect supercell, in the DFT code (128 atoms): 108 s on 32 vCPUs (Intel Xeon).", "r²SCAN relaxation and search for lower states, in the DFT code (129 atoms): 878 s on 32 vCPUs (Intel Xeon).", "r²SCAN saddle search and search for lower states, in the DFT code (129 atoms): 382 s on 32 vCPUs (AMD EPYC).", "RPBE relaxation and search for lower states of the perfect supercell, in the DFT code (128 atoms): 79 s on 32 vCPUs (AMD EPYC).", "RPBE relaxation and search for lower states, in the DFT code (129 atoms): 447 s on 32 vCPUs (Intel Xeon).", "RPBE saddle search and search for lower states, in the DFT code (129 atoms): 232 s on 32 vCPUs (AMD EPYC)."]}